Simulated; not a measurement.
{"formula": "Cs2KGaI4", "space_group": "P2/m", "property": "effective masses", "method": {"name": "r²SCAN+rVV10 without spin–orbit coupling or phonons, as the bare bands' conductivity masses, averaged over each edge's carriers at 300 K", "program": "The DFT code and BoltzTraP2 26.3.1", "known_error": "In our tests against HSE06 with spin–orbit coupling, r²SCAN's mean masses were 8% off for the electrons of 12 semiconductors and 13% off for the holes of nine, which were mostly too light."}, "notes": ["A carrier's mass is the harmonic mean over directions.", "The distance to the next band is the least at one k-point, among the states within 0.1 eV of the edge.", "Spin–orbit coupling on its heavy atoms can change the masses markedly.", "Coordinates of k are in the reciprocal axes of the conventional cell.", "The remaining notes are on the crystal's structure and ground state.", "The gap of a halide in r²SCAN+rVV10 is typically 25 to 35% too narrow, by our tests."], "structure": {"cell": {"a": 8.759, "b": 5.051, "c": 8.968, "beta": 108.91}, "sites": [["Cs", "1a", 0, 0, 0], ["Cs", "1e", 0.5, 0.5, 0], ["K", "1f", 0, 0.5, 0.5], ["Ga", "1g", 0.5, 0, 0.5], ["I", "2m", 0.2478, 0, 0.7166], ["I", "2n", 0.2703, 0.5, 0.2874]], "relaxed_in": "r²SCAN+rVV10", "starting_structure": "a calculated one from the Alexandria database"}, "values": {"electron_mass_mₑ": 0.63, "electron_masses_by_direction_mₑ": {"along b": 0.32, "at 14° from [101]": 0.78, "at 12° from [10−1]": 3.4}, "electron_density_of_states_mass_mₑ": 0.89, "effective_density_of_conduction_states_at_300_K_per_cm3": 2.1e+19, "conduction_bottom_at": "zone-boundary point k = (0, 0, 0.5)", "distance_to_the_next_conduction_band_eV": 0.65, "hole_mass_mₑ": 2.5, "hole_masses_by_direction_mₑ": {"at 6° from a": 1.7, "along b": 2.6, "at 6° from the normal to the ab plane": 4.9}, "hole_density_of_states_mass_mₑ": 3.3, "effective_density_of_valence_states_at_300_K_per_cm3": 1.5e+20, "valence_top_at": "zone-boundary point k = (0, 0.5, 0.5)", "distance_to_the_next_valence_band_eV": 0.77}, "ground_state": {"method": "r²SCAN+rVV10", "program": "dft", "energy_above_hull_meV_per_atom": 99, "magnetic_order": "none"}, "run_times": {"this_property": ["r²SCAN+rVV10 single point with band energies, 6 runs (8 atoms, 32 k-points): from 4 s (bands at 46 k-points) to 24 s (bands at 320 k-points) on 16 vCPUs, summing to 77 s.", "BoltzTraP2, band interpolation and Boltzmann transport (8 atoms, 2 bands, 637 irreducible k-points): 17 s on 4 vCPUs (AMD EPYC).", "Together these used 22 vCPU-minutes."]}}